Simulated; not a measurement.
{"formula": "AgI", "space_group": "F-43m", "property": "the electronic and static permittivities, Born charges and optical vibrations at Γ", "method": {"name": "the dielectric response, starting from the crystal as relaxed in PBE", "program": "our DFT code", "run_in": "PBE", "as_run": ["Our DFT code calculated the response to a field and the vibrations at Γ by perturbation theory in PBE, for the relaxed crystal. The k-mesh may be coarse for the vibrations. It wasn't refined further, since a small error in their forces would change the static permittivity by under 4%."], "by_quantity": ["birefringence: PBE, of the electrons alone, at long wavelengths; in size", "refractive index: PBE, of the electrons alone, at long wavelengths"], "in_general": "Perturbation theory gives the electronic permittivity and, except in most magnets, the Born charges. Where it can't take the ground state's functional, another stands in. Harmonic vibrations give the ions' part. Against measurements, r²SCAN's electronic permittivity was typically 5% off (HSE06's 2%), at worst 31% high or 66% low, and the top frequency 3%. Across 120 crystals, r²SCAN's static permittivity was typically 4% off below 20, and 21% above. Our DFT code gives the electrons' response and force constants. A repeat uses VASP. Our own scripts take slopes where runs give only forces or Berry phases, impose symmetry and sum rules, find the modes, and apply Gonze and Lee's formulas.", "caveats": ["In our tests r²SCAN's ε∞ was 7% above measurement in GaAs, but 29% in Cu₂O, whose band edge has d states."]}, "notes": ["Our DFT code calculated the response to a field and the vibrations at Γ by perturbation theory in PBE, for the relaxed crystal. The k-mesh may be coarse for the vibrations. It wasn't refined further, since a small error in their forces would change the static permittivity by under 4%."], "caution": "Some of these results are doubtful; see the notes after them.", "structure": {"cell": {"a": 6.628}, "sites": [["Ag", "4a", 0, 0, 0], ["I", "4c", 0.25, 0.25, 0.25]], "relaxed_in": "PBE", "starting_structure": "a measured one from the Crystallography Open Database"}, "values": {"electronic_permittivity": 5.12, "static_permittivity": 7.5, "refractive_index": 2.262, "birefringence": 0, "lowest_optical_vibration_at_Γ_in_cm⁻¹": 90, "highest_vibration_at_Γ_without_the_longitudinal_shift_in_cm⁻¹": 90, "highest_vibration_at_Γ_with_the_longitudinal_shift_in_cm⁻¹": 109}, "notes_on_the_results": {"notes": ["Electronic permittivity ε∞, with the ions held: 5.12. Well below the gap and above the vibrations, the mean gives a refractive index of 2.262. In PBE, whose gaps are usually too narrow, the least direct gap is only 1.34 eV, so the index and the figures that follow from it may be too large. In our tests r²SCAN's ε∞ was 7% above measurement in GaAs, but 29% in Cu₂O, whose band edge has d states.", "Born charges in e, as means over directions: Ag +1.29, I −1.29.", "Static permittivity, with the ions free and the cell held: 7.50. The ions' part comes from the vibration at 90 cm⁻¹, whose kinetic energy is 54% Ag and 46% I.", "Optical vibrations at Γ, without the longitudinal shift, in cm⁻¹: 90* (×3). Those marked * are infrared-active. With the field that a long polar wave brings, the highest frequency in any direction is 109 cm⁻¹."], "on_the_method": {"caveats": ["In PBE, whose gaps are usually too narrow, the least direct gap is only 1.34 eV, so the index and the figures that follow from it may be too large."]}}, "run_times": {"this_calculation": ["Our DFT code, PBE DFPT Γ-point phonons, permittivity and Born charges with their ground state (2 atoms, 7×7×7 k-mesh, 8×8×8 k-mesh for the field's response in a reduced basis): 15 s on 4 vCPUs (AMD EPYC)."]}}